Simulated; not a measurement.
{"formula": "Ag4Zn5Ga", "space_group": "P4/mmm", "property": "relaxed structure and formation energy", "method": {"name": "r²SCAN", "program": "dft", "known_error": "On alloys and other crystals with few anions or none in our tests, it missed measured formation enthalpies by 0.05 eV per atom and volumes by 1.5% on average. Its competing phases and elements may have used any of our builds. Put on one zero, their energies agreed within 0.13 meV per atom in nine of ten, but about one magnetic run in fifty ended in another state."}, "notes": ["A learned potential took the relaxation's first steps, and DFT finished it. No distortion of lower symmetry was looked for, except any that an order of spins or orbitals brings, so the crystal may be unstable against one.", "The hull is built from a list of measured and predicted phases of these elements, in the same method. Most of those were relaxed by a learned potential and then loosely by DFT, which in a few left the potential's cell as it was.", "In our tests the cohesive energies of 22 transition metals missed by 0.4 eV per atom on average, and a compound carries its elements' errors in proportion.", "The states at the Fermi level are averaged over about 0.1 eV.", "A label such as Ag1 counts that element's sites, in the structure's order.", "The formation energy is relative to fcc Ag, hcp Zn and α-Ga.", "Our list of phases has no other structure of this formula, so none was compared."], "values": {"formation_energy_eV_per_atom": 0.011, "energy_above_hull_meV_per_atom": 57, "cohesive_energy_eV_per_atom": 2.16, "band_gap_eV": 0.0, "states_at_fermi_level_per_eV_per_atom": 0.28, "unenhanced_sommerfeld_coefficient_mJ_per_K2_per_mol_of_atoms": 0.66, "density_g_per_cm3": 8.77, "volume_Å3_per_atom": 15.67, "magnetic_order": "none", "dimensions_of_bonding": 3, "is_polar": false, "nearest_neighbours_Å": {"Ag–Zn": 2.76, "Zn–Ga": 2.8}, "neighbours": {"Ag1": "8 Zn at 2.76 Å and 4 Ag at 2.87 Å [cuboctahedron]", "Ag2": "8 Zn (4 at 2.78 and 4 at 2.81 Å) and 4 Ag at 2.87 Å [cuboctahedron]", "Zn1": "8 Ag at 2.76 Å and 4 Zn at 2.87 Å [cuboctahedron]", "Zn2": "8 Ag (4 at 2.76 and 4 at 2.78 Å) and 4 Zn at 2.87 Å [cuboctahedron]", "Zn3": "4 Ga at 2.80 Å, 4 Ag at 2.81 Å and 4 Zn at 2.87 Å [cuboctahedron]", "Ga": "8 Zn at 2.80 Å and 4 Ga at 2.87 Å [cuboctahedron]"}, "shortest_distances_of_other_pairs_Å": {"Ag–Ga": 3.87}, "lowest_mixture_of_other_formulas": [{"formula": "Ag6Zn7", "space_group": "R-3m", "share_of_atoms": 0.78, "formation_energy_eV_per_atom": -0.052, "structure_is_from": "Alexandria"}, {"formula": "AgZn2", "space_group": "Fd-3m", "share_of_atoms": 0.12, "formation_energy_eV_per_atom": -0.048, "structure_is_by_analogy": true}, {"formula": "Ga", "share_of_atoms": 0.1}], "energy_above_that_mixture_meV_per_atom": 57}, "structure": {"cell": {"a": 2.872, "c": 19.001}, "sites": [["Ag", "2g", 0, 0, 0.0983], ["Ag", "2g", 0, 0, 0.2965], ["Zn", "1c", 0.5, 0.5, 0], ["Zn", "2h", 0.5, 0.5, 0.1969], ["Zn", "2h", 0.5, 0.5, 0.3984], ["Ga", "1b", 0, 0, 0.5]], "relaxed_in": "r²SCAN", "before_relaxation": {"source": "a calculated one from the Alexandria database", "space_group": "P4/mmm", "cell": {"a": 2.9, "c": 19.464}, "sites": [["Ag", "2g", 0, 0, 0.0985], ["Ag", "2g", 0, 0, 0.2972], ["Zn", "1c", 0.5, 0.5, 0], ["Zn", "2h", 0.5, 0.5, 0.1972], ["Zn", "2h", 0.5, 0.5, 0.3995], ["Ga", "1b", 0, 0, 0.5]]}}, "notes_on_the_results": {"notes": ["No lower state came from starting with parallel spins."]}, "run_times": {"relaxation_and_ground_state": ["The learned potential PET-MAD, first guess at the structure, which DFT may not use (10 atoms): 10 s on 4 vCPUs (AMD EPYC).", "r²SCAN single point, 5 runs (10 atoms): from 10 s (196 k-points, light settings) to 16 s (196 k-points, spin-polarised, light settings) on 4 vCPUs (AMD EPYC), summing to 67 s.", "r²SCAN relaxation (10 atoms, 242 k-points, 5 steps): 20 s on 4 vCPUs (AMD EPYC).", "r²SCAN relaxation (10 atoms, 576 k-points, 6 steps): 16 s on 16 vCPUs (AMD EPYC).", "r²SCAN single point with band energies (10 atoms, 288 k-points, bands at 155 k-points): 9 s on 16 vCPUs (AMD EPYC).", "Together these used 13 vCPU-minutes."]}}